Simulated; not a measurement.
{"formula": "C7H9Cl3GaN", "space_group": "P-1", "property": "Bader charges", "method": {"name": "r²SCAN+rVV10, with Bader's analysis of the density", "program": "our DFT code", "known_error": "In our tests on over 100 crystals, our DFT code's and VASP's mean charges of an element differed by 0.01 e in the median, and by about 0.3 e at most, in perchlorates, where our DFT code's match a calculation with all the electrons."}, "notes": ["Sites are numbered by element in the order of the structure's list, and are given only where an element's atoms differ by 0.05 e or more.", "A Bader charge is not an oxidation state: in a salt it's usually smaller, and in an alloy it also counts how the atoms share the space.", "Our own script averages the atoms' charges, and gives any maximum of the density on a bond between two like atoms of a non-metal or metalloid to those atoms.", "The remaining notes are on the crystal's structure and ground state.", "In a crystal of molecules, the gap in r²SCAN+rVV10 was typically 35 to 45% narrower than by G₀W₀ in our tests."], "structure": {"cell": {"a": 6.82, "b": 9.08, "c": 9.377, "alpha": 89.23, "beta": 71.87, "gamma": 71.37}, "sites": [["N", "2i", 0.1293, 0.122, 0.2417], ["H", "2i", 0.0608, 0.5534, 0.3028], ["H", "2i", 0.1018, 0.8121, 0.8681], ["H", "2i", 0.1531, 0.3984, 0.8876], ["H", "2i", 0.2513, 0.5468, 0.9282], ["H", "2i", 0.3613, 0.4417, 0.7491], ["H", "2i", 0.3234, 0.4841, 0.4392], ["H", "2i", 0.3495, 0.3056, 0.5242], ["H", "2i", 0.3554, 0.0714, 0.3548], ["H", "2i", 0.4609, 0.6897, 0.6503], ["Ga", "2i", 0.153, 0.9013, 0.2221], ["C", "2i", 0.012, 0.7699, 0.8105], ["C", "2i", 0.0441, 0.612, 0.7897], ["C", "2i", 0.0803, 0.4308, 0.2853], ["C", "2i", 0.2099, 0.4941, 0.8427], ["C", "2i", 0.228, 0.3193, 0.3381], ["C", "2i", 0.2463, 0.1641, 0.3144], ["C", "2i", 0.3664, 0.3584, 0.4176], ["Cl", "2i", 0.1647, 0.1028, 0.7744], ["Cl", "2i", 0.2402, 0.8024, 0.4145], ["Cl", "2i", 0.4083, 0.7882, 0.0147]], "relaxed_in": "r²SCAN+rVV10", "starting_structure": "a measured one from the Crystallography Open Database"}, "values": {"mean_charges_e": {"N": -1.41, "H": 0.07, "Ga": 1.68, "C": 0.14, "Cl": -0.62}, "charges_of_unlike_sites_e": {"H1": 0.08, "H2": 0.11, "H3": 0.05, "H4": 0.04, "H5": 0.05, "H6": 0.04, "H7": 0.05, "H8": 0.11, "H9": 0.04, "C1": 0.48, "C2": 0.03, "C3": -0.03, "C4": -0.02, "C5": 0.04, "C6": 0.52, "C7": -0.02}, "mean_basin_volumes_Å3": {"N": 12.9, "H": 6.5, "Ga": 10.6, "C": 10.0, "Cl": 34.6}}, "ground_state": {"method": "r²SCAN+rVV10", "program": "our DFT code", "energy_above_hull_meV_per_atom": 104, "magnetic_order": "none"}, "notes_on_the_results": {"notes": ["The remaining notes are on the crystal's structure and ground state.", "Its volume ends 6% smaller than in the measured structure from which it began. The calculation leaves out thermal and zero-point expansion."]}, "run_times": {"this_property": ["Our DFT code, r²SCAN+rVV10 single point with Bader charges (42 atoms, 90 k-points): 32 s on 16 vCPUs (AMD EPYC)."]}}